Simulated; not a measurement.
{"formula": "In2P2S6", "space_group": "Pc", "property": "electric field gradients and quadrupole couplings", "method": {"name": "r²SCAN+rVV10", "program": "dft", "known_error": "In our tests on 74 crystals, 83 quadrupole couplings of various elements lay typically 10% from the measured ones, and within 25% four times in five, though small ones can be far off."}, "notes": ["The gradients are for atoms at rest. Vzz is the tensor's principal value of largest size. A coupling is the size of eQVzz/h, for the isotope's tabulated quadrupole moment Q (Stone, IAEA, INDC(NDS)-0833, 2021). A site's number counts its element's sites in the structure's order.", "Spin–orbit coupling is left out, which can move the gradients at and beside In. In our tests it moved some heavy elements' by next to nothing, and Bi's in Bi₂Se₃ by over half."], "caution": "Some of these results are doubtful; see the notes after them.", "structure": {"cell": {"a": 6.404, "b": 7.716, "c": 11.574, "beta": 123.32}, "sites": [["In", "2a", 0, 0.0576, 0], ["In", "2a", 0.4236, 0.4193, 0.5486], ["P", "2a", 0.1003, 0.3135, 0.7434], ["P", "2a", 0.3505, 0.0818, 0.844], ["S", "2a", 0.1384, 0.1018, 0.3597], ["S", "2a", 0.2904, 0.525, 0.7611], ["S", "2a", 0.4508, 0.0169, 0.2182], ["S", "2a", 0.6453, 0.1847, 0.0209], ["S", "2a", 0.857, 0.2467, 0.5403], ["S", "2a", 0.9518, 0.3423, 0.8627]], "relaxed_in": "r²SCAN+rVV10", "starting_structure": "a calculated one from the Alexandria database"}, "values": {"sites": {"In1": {"Vzz_1e21_V_per_m2": 11.1, "asymmetry": 0.28, "Vzz_axis": "at 67° to its shortest bond (to S)", "isotope": "115In", "quadrupole_coupling_size_MHz": 206, "highest_NQR_line_MHz": 34.2}, "In2": {"Vzz_1e21_V_per_m2": -6.45, "asymmetry": 0.96, "Vzz_axis": "at 16° to its shortest bond (to S)", "isotope": "115In", "quadrupole_coupling_size_MHz": 120, "highest_NQR_line_MHz": 18.5}, "P1": {"Vzz_1e21_V_per_m2": -1.9, "asymmetry": 0.32}, "P2": {"Vzz_1e21_V_per_m2": -1.39, "asymmetry": 0.49}, "S1": {"Vzz_1e21_V_per_m2": 16.1, "asymmetry": 0.62, "isotope": "33S", "quadrupole_coupling_size_MHz": 27.0, "highest_NQR_line_MHz": 14.4}, "S2": {"Vzz_1e21_V_per_m2": 17.8, "asymmetry": 0.06, "isotope": "33S", "quadrupole_coupling_size_MHz": 29.8, "highest_NQR_line_MHz": 14.9}, "S3": {"Vzz_1e21_V_per_m2": 16.8, "asymmetry": 0.92, "isotope": "33S", "quadrupole_coupling_size_MHz": 28.3, "highest_NQR_line_MHz": 16.0}, "S4": {"Vzz_1e21_V_per_m2": 17.6, "asymmetry": 0.91, "isotope": "33S", "quadrupole_coupling_size_MHz": 29.5, "highest_NQR_line_MHz": 16.7}, "S5": {"Vzz_1e21_V_per_m2": 16.9, "asymmetry": 0.84, "isotope": "33S", "quadrupole_coupling_size_MHz": 28.3, "highest_NQR_line_MHz": 15.8}, "S6": {"Vzz_1e21_V_per_m2": 16.8, "asymmetry": 0.58, "isotope": "33S", "quadrupole_coupling_size_MHz": 28.1, "highest_NQR_line_MHz": 14.8}}}, "ground_state": {"method": "r²SCAN+rVV10", "program": "dft", "energy_above_hull_meV_per_atom": 135, "magnetic_order": "none"}, "notes_on_the_results": {"notes": ["By Löwdin's projections, In1's p orbital along the axis of Vzz holds 0.45 electrons, and the two across it 0.53 each on average; In2's p orbital along the axis of Vzz holds 0.38 electrons, and the two across it 0.29 each on average. These counts move charge from anions to cations, so they compare only between sites with like neighbours, and to about 0.03 electron. In our tests an imbalance of under 0.2 electron followed the gradient poorly.", "Where the asymmetry is near 1, Vzz's sign and axis say little.", "The remaining notes are on the crystal's structure and ground state.", "At its size, the gap in r²SCAN+rVV10 is typically 20 to 40% too narrow, by our tests, and can be under half the real one."]}, "run_times": {"this_property": ["r²SCAN+rVV10 single point with electric field gradients (20 atoms, 80 k-points): 18 s on 16 vCPUs (AMD EPYC).", "r²SCAN+rVV10 single point (20 atoms, 80 k-points): 28 s on 16 vCPUs (AMD EPYC).", "Together these used 12 vCPU-minutes."]}}